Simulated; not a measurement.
{"material": "amorphous SiO₂/largely crystalline HfO₂ with an oxide layer of 75% Mg and 25% Zr", "family": "dipole layers between amorphous silica and largely crystalline hafnia", "design": {"dopant": "Zr", "codopant": "Mg", "share": 75}, "added_cations_1e14_per_cm2": {"Mg": 5.44, "Zr": 1.81}, "method": "Learned potentials made this structure. NEP89 quenched the two films, and PET-MAD relaxed them, and then, with every mass set to 25 u, melted the middle of the stack at 5000 K, held it at 3200 K for 4.5 ps, cooled it to 1400 K in 9 ps and then to 100 K, and relaxed it. r²SCAN at 500 eV (PAW, Γ point, dipole correction) then relaxed it for up to 12 steps, towards 0.12 eV/Å. Atoms tagged 0 stayed where the potentials put them, and those tagged 2 moved as one body. The undoped stacks' and crystalline oxides' values were calculated beforehand in the DFT code, with the same PAW files. A threshold shift is the vacuum step of a blank, which is the same stack with a layer of HfO₂, less this stack's.", "check_against_measurements": "This method missed its check: for six elements, differences between mean shifts were 0.32 V off, where 0.25 was allowed and predicting no change gives 0.44. That supports a large change's direction, and not its size. The other quantities are unchecked. No measured shift was compared for Zr.", "limits": "There is no silicon channel, gate metal or fixed charge, and the layer was put at the interface by hand. The potentials have no explicit long-range electrostatics. PET-MAD's energies favour large dipoles more than r²SCAN's do, so it probably exaggerates differences between layers. The slab's free faces can set its gap. The melt's height is fixed by an assumed volume for each oxide, which the added thickness mostly repeats.", "note": "This is one small glass. Its step scatters from glass to glass by 0.6 to 1.2 V, depending on the layer, so only the mean of many is a prediction. A state's shares are as the DFT code divides it among the atoms, and another division would give other shares.", "zero_of_the_shifts": "The blank only adds HfO₂ to HfO₂, which should shift nothing, yet its vacuum step lies 0.26 ± 0.05 V from that of the stack with no layer, for an unknown cause. So the zero of these shifts is unsure by about that much, and those from the blank were mostly more negative than the measured ones. This layer's mean shift is negative from the blank and positive from the stack with no layer, so the calculation doesn't show which way it moves a threshold.", "threshold_shift_of_all_cells_V": {"mean": -0.155, "standard_error": 0.074, "cells": 128, "mean_from_the_stack_with_no_layer": 0.11}, "r2SCAN": {"vacuum_step_hafnia_less_silica_eV": -2.6, "slab_gap_eV": 2.852, "highest_filled_state_shares": {"O": 0.95, "Si": 0.03, "Hf": 0.0, "Zr": 0.0, "Mg": 0.02}, "lowest_empty_state_shares": {"O": 0.4, "Si": 0.0, "Hf": 0.6, "Zr": 0.0, "Mg": 0.0}, "threshold_shift_V": 1.217, "largest_force_left_eV_per_angstrom": 0.11, "dopants": {"Mg": {"effective_coordination_number": 4.14, "oxygen_bond_angstrom": 2.028, "share_of_its_oxygens_on_Si": 0.73, "share_of_its_oxygens_on_Hf": 0.45}, "Zr": {"effective_coordination_number": 4.97, "oxygen_bond_angstrom": 2.061, "share_of_its_oxygens_on_Si": 0.55, "share_of_its_oxygens_on_Hf": 0.64}}, "Si_O_Si_bridges": 39, "oxygens_on_one_Si": 19, "O_O_bonds": 0}, "structure_from_the_learned_potentials": {"cell_angstrom": [10.5, 10.5, 28.0], "elements": "O O O O O O O O Si O Si O O O Si O Si O O Si O Si O O Si Si Si O O O Si O O O Si O Si O O O Si O O O O O O O O Si Si Si Si O Si O O O O Si O O Si O Si O Si O O O Si Si Hf O O Hf Hf O O O O Hf O O O O O Hf O Hf O O O O Hf O O Hf O Hf O Hf O O O O O O Hf O O O O Hf Hf Hf O Hf O O Hf O O O Hf O Hf O O O Hf Hf O O Hf O Hf O O O Hf O Hf O O Zr O O O Zr Mg O O O O Mg Mg Mg Mg Mg O O", "tags": "001010101101101100101000000111100101010101101000101000101111001110101011212122221212212111121121211212122211222212112122112122122122112111121211111111111111111111", "positions_angstrom": [[5.346, 7.885, 5.526], [6.791, 5.822, 5.926], [7.841, 10.092, 10.481], [0.037, 2.566, 6.742], [8.696, 7.643, 10.998], [3.437, 4.273, 8.161], [8.722, 5.411, 12.446], [1.665, 0.792, 5.773], [4.612, 8.012, 11.883], [9.452, 1.46, 9.666], [1.586, 2.216, 6.536], [7.043, 4.568, 9.686], [4.324, 9.185, 13.095], [2.336, 8.826, 7.272], [7.966, 0.929, 9.523], [1.936, 2.844, 10.296], [7.77, 0.373, 6.374], [4.191, 5.452, 5.902], [4.823, 6.574, 12.733], [1.474, 7.513, 7.748], [6.84, 1.947, 10.083], [8.383, 5.905, 6.196], [7.542, 0.557, 7.97], [5.347, 9.317, 7.722], [9.937, 8.491, 5.986], [5.214, 8.133, 8.837], [2.143, 9.734, 5.911], [2.806, 3.166, 13.009], [4.483, 0.12, 15.259], [4.33, 8.174, 10.188], [1.72, 6.182, 15.407], [5.153, 6.782, 7.921], [8.458, 3.424, 8.061], [5.999, 3.738, 11.902], [2.932, 2.97, 8.975], [6.81, 10.048, 14.181], [5.375, 6.476, 6.324], [6.266, 8.374, 11.82], [8.534, 5.994, 7.821], [2.732, 7.703, 11.866], [9.028, 3.075, 6.563], [0.832, 9.38, 14.079], [9.657, 5.26, 9.981], [8.937, 9.77, 6.075], [0.472, 6.739, 11.671], [9.098, 7.178, 5.449], [3.725, 9.862, 5.47], [1.899, 6.135, 6.969], [0.467, 3.746, 12.086], [8.52, 4.809, 8.931], [7.395, 8.572, 10.678], [2.922, 4.879, 6.73], [5.168, 9.394, 6.093], [10.449, 7.977, 7.44], [0.403, 0.437, 14.037], [0.84, 8.941, 5.207], [6.765, 8.029, 9.313], [0.647, 3.837, 15.286], [9.709, 0.542, 15.198], [2.032, 3.768, 11.714], [6.382, 10.398, 5.66], [2.355, 1.893, 7.922], [1.943, 6.696, 10.853], [4.463, 2.907, 9.775], [6.036, 3.33, 10.356], [8.192, 1.866, 5.866], [5.297, 9.521, 14.362], [2.261, 3.598, 5.938], [1.718, 7.186, 9.334], [8.988, 4.465, 5.711], [9.413, 6.234, 11.277], [9.15, 6.201, 15.35], [3.814, 2.496, 22.368], [9.512, 9.402, 17.157], [2.525, 4.25, 22.738], [5.43, 7.751, 17.472], [1.149, 4.248, 21.268], [0.027, 9.499, 20.972], [7.806, 5.992, 20.778], [7.801, 9.494, 20.777], [1.405, 4.288, 19.028], [3.811, 9.496, 22.369], [4.021, 2.664, 16.577], [5.28, 5.998, 20.971], [4.965, 7.747, 22.79], [6.649, 4.211, 19.039], [2.553, 9.497, 20.786], [5.523, 4.315, 17.143], [1.497, 6.054, 17.011], [0.114, 4.056, 17.356], [6.626, 0.728, 19.031], [7.771, 7.745, 22.73], [6.578, 2.486, 17.083], [3.988, 4.284, 18.634], [1.148, 7.75, 21.27], [9.127, 7.696, 18.975], [2.52, 0.747, 22.74], [2.804, 9.485, 18.709], [1.505, 7.752, 19.116], [3.817, 5.996, 22.366], [9.194, 0.708, 18.918], [6.4, 4.248, 21.263], [4.22, 6.15, 16.915], [10.212, 7.749, 22.793], [4.967, 4.247, 22.791], [2.523, 7.75, 22.742], [2.541, 7.516, 14.927], [1.491, 2.431, 17.18], [9.06, 9.496, 22.361], [2.557, 6.0, 20.785], [0.029, 2.499, 20.972], [5.276, 9.499, 20.973], [3.994, 7.644, 18.968], [9.061, 2.498, 22.362], [5.279, 0.817, 17.191], [0.126, 0.694, 17.454], [4.963, 0.748, 22.793], [2.833, 2.597, 18.656], [7.77, 0.75, 22.726], [10.21, 0.748, 22.79], [4.482, 6.295, 14.63], [6.92, 9.651, 16.952], [7.772, 4.25, 22.739], [6.64, 7.861, 19.103], [6.393, 0.749, 21.261], [7.803, 2.506, 20.778], [8.087, 9.475, 18.726], [0.032, 6.0, 20.977], [10.214, 4.246, 22.792], [1.404, 0.708, 19.122], [1.146, 0.748, 21.268], [9.061, 5.996, 22.364], [0.252, 6.354, 14.634], [8.482, 4.86, 14.833], [6.395, 7.748, 21.26], [3.942, 0.942, 18.692], [2.842, 6.044, 18.664], [1.737, 1.06, 14.823], [2.783, 5.09, 14.85], [2.555, 2.495, 20.786], [8.092, 5.993, 18.701], [5.277, 2.499, 20.973], [7.959, 2.464, 18.638], [9.171, 4.267, 18.801], [5.639, 4.773, 15.039], [2.466, 2.924, 15.015], [0.028, 1.065, 12.674], [9.452, 2.422, 17.175], [4.353, 9.448, 17.402], [8.309, 9.563, 15.387], [1.257, 7.806, 13.211], [2.524, 5.204, 11.09], [1.603, 9.616, 17.073], [5.374, 8.067, 15.253], [6.746, 6.055, 17.21], [9.982, 4.294, 13.625], [6.933, 4.752, 13.21], [0.024, 2.025, 11.046], [0.137, 7.801, 17.722], [2.528, 9.652, 15.29], [8.524, 7.639, 15.025], [9.524, 6.038, 16.943]]}, "structure_after_r2SCAN": {"cell_angstrom": [10.5, 10.5, 28.0], "elements": "O O O O O O O O Si O Si O O O Si O Si O O Si O Si O O Si Si Si O O O Si O O O Si O Si O O O Si O O O O O O O O Si Si Si Si O Si O O O O Si O O Si O Si O Si O O O Si Si Hf O O Hf Hf O O O O Hf O O O O O Hf O Hf O O O O Hf O O Hf O Hf O Hf O O O O O O Hf O O O O Hf Hf Hf O Hf O O Hf O O O Hf O Hf O O O Hf Hf O O Hf O Hf O O O Hf O Hf O O Zr O O O Zr Mg O O O O Mg Mg Mg Mg Mg O O", "tags": "001010101101101100101000000111100101010101101000101000101111001110101011212122221212212111121121211212122211222212112122112122122122112111121211111111111111111111", "positions_angstrom": [[5.346, 7.885, 5.526], [6.791, 5.822, 5.926], [7.903, 10.094, 10.459], [0.037, 2.566, 6.742], [8.577, 7.643, 11.129], [3.437, 4.273, 8.161], [8.58, 5.338, 12.356], [1.665, 0.792, 5.773], [4.471, 8.253, 11.757], [9.46, 1.49, 9.678], [1.586, 2.216, 6.536], [7.041, 4.549, 9.685], [4.095, 9.5, 12.845], [2.336, 8.826, 7.272], [7.976, 0.944, 9.512], [1.887, 2.993, 10.265], [7.77, 0.373, 6.374], [4.191, 5.452, 5.902], [4.652, 6.81, 12.581], [1.474, 7.513, 7.748], [6.833, 1.937, 10.09], [8.383, 5.905, 6.196], [7.542, 0.557, 7.97], [5.347, 9.317, 7.722], [9.937, 8.491, 5.986], [5.214, 8.133, 8.837], [2.143, 9.734, 5.911], [2.819, 3.332, 12.917], [4.112, 0.435, 15.029], [4.238, 8.292, 10.102], [1.334, 6.551, 15.138], [5.153, 6.782, 7.921], [8.458, 3.424, 8.061], [5.894, 3.746, 11.869], [2.932, 2.97, 8.975], [6.486, 10.372, 14.034], [5.375, 6.476, 6.324], [6.137, 8.607, 11.789], [8.534, 5.994, 7.821], [2.557, 7.929, 11.773], [9.028, 3.075, 6.563], [0.422, 9.904, 13.5], [9.648, 5.271, 9.978], [8.937, 9.77, 6.075], [0.378, 6.804, 11.623], [9.098, 7.178, 5.449], [3.725, 9.862, 5.47], [1.899, 6.135, 6.969], [0.494, 4.04, 12.04], [8.52, 4.809, 8.931], [7.34, 8.624, 10.709], [2.922, 4.879, 6.73], [5.168, 9.394, 6.093], [10.449, 7.977, 7.44], [-0.061, 0.902, 13.849], [0.84, 8.941, 5.207], [6.734, 7.998, 9.371], [0.325, 4.14, 15.092], [9.365, 0.733, 15.091], [2.038, 3.962, 11.643], [6.382, 10.398, 5.66], [2.355, 1.893, 7.922], [1.863, 6.804, 10.839], [4.439, 2.861, 9.761], [6.008, 3.315, 10.337], [8.192, 1.866, 5.866], [4.969, 9.843, 14.164], [2.261, 3.598, 5.938], [1.653, 7.219, 9.318], [8.988, 4.465, 5.711], [9.337, 6.228, 11.28], [8.802, 6.402, 15.091], [3.37, 2.795, 22.101], [9.142, 9.608, 16.956], [2.081, 4.548, 22.471], [5.019, 8.057, 17.231], [0.704, 4.546, 21.002], [-0.418, 9.797, 20.705], [7.362, 6.29, 20.511], [7.356, 9.792, 20.51], [0.975, 4.595, 18.77], [3.367, 9.795, 22.102], [3.622, 2.981, 16.369], [4.835, 6.296, 20.704], [4.521, 8.045, 22.523], [6.226, 4.512, 18.791], [2.108, 9.795, 20.519], [5.122, 4.616, 16.928], [1.13, 6.365, 16.744], [-0.3, 4.332, 17.089], [6.192, 1.014, 18.766], [7.326, 8.044, 22.463], [6.176, 2.789, 16.844], [3.564, 4.596, 18.402], [0.704, 8.048, 21.003], [8.712, 7.949, 18.787], [2.076, 1.045, 22.473], [2.38, 9.797, 18.431], [1.073, 8.07, 18.841], [3.372, 6.295, 22.099], [8.758, 0.985, 18.65], [5.956, 4.546, 20.996], [3.818, 6.444, 16.661], [9.767, 8.047, 22.527], [4.523, 4.545, 22.524], [2.078, 8.048, 22.475], [2.127, 7.913, 14.682], [1.078, 2.696, 16.962], [8.615, 9.795, 22.094], [2.112, 6.299, 20.518], [-0.415, 2.797, 20.705], [4.831, 9.797, 20.706], [3.565, 7.946, 18.708], [8.617, 2.796, 22.095], [4.878, 1.121, 16.977], [-0.285, 0.969, 17.206], [4.518, 1.046, 22.526], [2.411, 2.91, 18.418], [7.325, 1.048, 22.459], [9.765, 1.046, 22.523], [4.14, 6.571, 14.421], [6.548, 9.868, 16.724], [7.328, 4.548, 22.472], [6.216, 8.154, 18.861], [5.948, 1.047, 20.994], [7.359, 2.804, 20.511], [7.69, 9.727, 18.482], [-0.412, 6.298, 20.71], [9.77, 4.544, 22.525], [0.973, 0.977, 18.885], [0.702, 1.046, 21.001], [8.617, 6.294, 22.097], [-0.147, 6.752, 14.457], [8.183, 4.982, 14.725], [5.951, 8.047, 20.993], [3.513, 1.257, 18.448], [2.431, 6.348, 18.396], [1.338, 1.437, 14.558], [2.38, 5.457, 14.531], [2.11, 2.793, 20.52], [7.676, 6.263, 18.447], [4.832, 2.797, 20.706], [7.558, 2.748, 18.369], [8.744, 4.537, 18.547], [5.262, 5.034, 14.842], [2.179, 3.266, 14.817], [-0.688, 1.937, 12.826], [9.044, 2.7, 16.912], [3.977, 9.77, 17.193], [7.943, 9.728, 15.176], [0.949, 8.206, 12.935], [2.58, 5.376, 11.058], [1.254, 10.016, 16.758], [4.981, 8.384, 15.043], [6.333, 6.358, 16.969], [9.632, 4.007, 13.456], [6.698, 4.864, 13.156], [-0.135, 2.434, 10.971], [-0.314, 7.987, 17.493], [2.146, 10.053, 14.966], [8.044, 7.794, 14.773], [9.132, 6.32, 16.719]]}, "run_times": ["melt and quench of 2 cells with the learned potential PET-MAD, 64 runs (162 atoms): 2,016 to 4,498 s each on 4 vCPUs (AMD EPYC, Intel Xeon).", "r²SCAN relaxation, 128 runs (162 atoms): 100 to 1,011 s each on 16 vCPUs (AMD EPYC, Intel Xeon).", "HSE06 single point, 4 runs (162 atoms): 415 to 846 s each on 16 vCPUs (AMD EPYC, Intel Xeon)."]}